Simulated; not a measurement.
{"formula": "PdCu4Ag", "space_group": "F-43m", "property": "optical response and colour of a metal", "method": {"name": "r²SCAN", "program": "dft", "known_error": "In our tests on 21 metals, its reflectance near 633 nm missed the measured one by 4 percentage points in the median, but by 19 to 28 in copper, TiN and AuAl₂, and in an earlier test by 38 in VN."}, "notes": ["The spectrum is that of independent particles, without local fields or spin–orbit coupling. The free electrons' damping isn't calculated, but taken as 0.1 eV. The transitions between bands are smeared by 0.1 eV, and their lifetimes, which would smooth peaks and dips, are left out.", "A reflectance is a flat surface's at normal incidence, and the colour is that of its mirror reflection in daylight. They and ε are means over polarisations. The film is free-standing and has that mean ε, and the sunlight is AM1.5G. The sphere is far smaller than the wavelength, and a value for a range is a mean over photon energy. The dip is the lowest clear local minimum from 390 to 750 nm, and its place is only rough.", "r²SCAN puts the filled d bands of Cu too high, so any transitions from them begin too low, in a true metal by some tenths of an eV.", "The lowest plasmon is taken as the first energy at which ε₁ rises through zero with an ε₂ under 2, or under 5 if that zero is sharp. The strongest peak of energy loss can lie far higher."], "values": {"unscreened_plasma_energy_of_free_electrons_eV": 6.2, "lowest_plasmon_eV": 7.26, "interband_onset_eV": null, "reflectance_percent": {"450 nm": 60, "550 nm": 65, "633 nm": 62, "650 nm": 62}, "permittivity_at_633_nm": {"ε1": -7.1, "ε2": 22}, "dip_in_reflectance": {"wavelength_nm": 720, "reflectance_percent": 57}, "interband_ε2": {"0.5 eV": 64, "0.75 eV": 31, "1 eV": 20, "1.25 eV": 16, "1.5 eV": 18, "2 eV": 21, "3 eV": 9.7, "5 eV": 3.4}, "plasmonic_quality_−ε1/ε2_at_633_nm": 0.32, "colour_CIELAB": {"L*": 84, "a*": -5, "b*": 3, "C*": 6}, "sunlight_absorbed_by_an_opaque_piece_percent": 32, "daylight_through_a_10_nm_film_percent": 21, "absorption_of_a_small_sphere_in_water_um2_per_um3": {"400 to 700 nm": 17, "700 to 1350 nm": 5.7}, "mean_interband_ε2_from_800_to_2500_nm": 26}, "structure": {"cell": {"a": 6.796}, "sites": [["Pd", "4a", 0, 0, 0], ["Cu", "16e", 0.6251, 0.6251, 0.6251], ["Ag", "4c", 0.25, 0.25, 0.25]], "relaxed_in": "r²SCAN", "starting_structure": "a calculated one from the Alexandria database"}, "ground_state": {"method": "r²SCAN", "program": "dft", "energy_above_hull_meV_per_atom": 74, "magnetic_order": "none"}, "notes_on_the_results": {"notes": ["With the transitions between bands, the lowest plasmon lies at 7.26 eV, where the mean ε₁ rises through zero and ε₂, with the free electrons' part, is 1.6.", "Up to 8 eV, the mean ε₂ of the transitions between bands has a local peak of 23 at 1.9 eV. It is already over 1 at 0.3 eV, the lowest energy that is looked at, so no onset is given. A clear window, in which it stays under 1 just above the plasmon, is looked for only where the plasmon lies under 5 eV.", "The absorption of a small sphere of it in water has no strong, clear peak between 0.5 and 5 eV, but rises to 151 μm² per μm³ by 5 eV. The sphere's plasmon needs ε₁ near −3.5 and a small ε₂."]}, "run_times": {"this_property": ["r²SCAN single point with independent-particle optics (6 atoms, 9×9×9 k-mesh, 89 bands, k·p interpolation between the k-points): 19 s on 4 vCPUs (AMD EPYC)."]}}